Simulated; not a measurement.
{"formula": "Ti3Fe2Ga3", "space_group": "P-62m", "property": "surface energy and work function", "of": {"face": "(1 0 -1 0)", "terminations": ["Ga, with Fe at 0.57 Å beneath it as cut", "TiGa, with Ga at 1.35 Å beneath it as cut"]}, "method": {"name": "r²SCAN on a slab", "program": "dft", "known_error": "In our r²SCAN tests on four faces of Fe and Ni, work functions were 0.25 to 1.0 eV too low, and Fe's mean surface energy matched measurement; other magnets' are untested."}, "notes": ["The slab was started in the crystal's magnetic order, and no other was tried at the face.", "The surface stress is rough: in our test on one face of a metal, it went from 0.8 to 1.9 N/m with the mesh and the thickness.", "The moments are sizes, for each element's outermost atoms, however deep those lie. Each is within a sphere whose radius is about 0.4 of its atom's shortest bond, so a change in that bond at the face changes the value by that alone.", "The cut breaks 19.6 Ti–Ga (2.87 Å), 9.8 Ga–Ga (2.70 Å), 9.8 Ti–Fe (2.51 Å) and 4.9 Fe–Ga (2.60 Å) bonds per nm², for the two new faces together.", "The slab's two sides differ, so its energy and stress are their means, and any pair of numbers is in the order of the terminations.", "The slab is bare and stoichiometric. A learned potential (PET-OMat) chose its cut and starting positions, from which r²SCAN relaxed it, with its middle held. A reconstruction may have been missed, and no other thickness was tried.", "The remaining notes are on the crystal's structure and ground state.", "r²SCAN puts the magnetic metals Cr, Fe and Co too low in energy beside many of their compounds, so one that has been made can seem unstable, most of all where that element is among its competing phases.", "r²SCAN can give a metal moments that are too large, or that the real one lacks, and can choose the wrong order."], "values": {"mean_surface_energy_J_per_m2": 1.65, "work_function_eV": [4.57, 4.04], "mean_tensile_surface_stress_averaged_over_directions_N_per_m": 1.7, "outer_atoms_move_out_from_slab_middle_A": [{"Ga": 0.03}, {"Ti": -0.19, "Ga": 0.02}], "moment_within_spheres_of_topmost_atoms_μB": [{"Fe": 2.74, "Ti": 0.67}, {"Fe": 1.57, "Ti": 0.68}], "their_moment_within_spheres_in_the_crystal_μB": [{"Fe": 1.85, "Ti": 0.5}, {"Fe": 1.85, "Ti": 0.5}]}, "structure": {"cell": {"a": 6.645, "c": 3.067}, "sites": [["Ti", "3f", 0.4202, 0, 0], ["Fe", "2d", "1/3", "2/3", 0.5], ["Ga", "3g", 0.7652, 0, 0.5]], "relaxed_in": "r²SCAN", "starting_structure": "a calculated one, made by putting other elements into a structure from the Materials Project or the Crystallography Open Database and relaxing it with the learned potential PET-OMat", "slab": {"atoms": 16, "thickness_A": 11.5, "surface_cell": {"a": 3.07, "b": 6.65, "gamma": 90.0}}}, "ground_state": {"method": "r²SCAN", "program": "dft", "energy_above_hull_meV_per_atom": 88, "magnetic_order": "ferrimagnetic"}, "notes_on_the_results": {"notes": ["Another cut of this face gives 1.6 J/m²."]}, "run_times": {"this_property": ["The learned potential PET-OMat, first guess at the structure, which DFT may not use (8 atoms): 8 s on 4 vCPUs (AMD EPYC).", "The learned potential PET-OMat, screening and relaxations of candidate slabs, 3 runs (at most 96 atoms): from 31 s (1 face) to 2.4 min (9 faces) on 16 vCPUs (AMD EPYC), summing to 3.7 min.", "r²SCAN relaxation in a fixed cell, 5 runs (spin-polarised, cell with vacuum): from 33 s (32 atoms, 36 k-points, 4 steps) to 3.3 min (32 atoms, 48 k-points, 5 steps) on 16 vCPUs, summing to 10 min.", "r²SCAN single point, 9 runs (spin-polarised): from 31 s (8 atoms, 1,782 k-points) to 2.6 min (32 atoms, 90 k-points, cell with vacuum) on 16 vCPUs, summing to 13 min.", "Together these used 7.3 vCPU-hours.", "These runs were for 5 cuts of its faces together."]}}